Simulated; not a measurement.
{"formula": "CaSe", "space_group": "Fm-3m", "property": "the elastic constants, and the bulk, shear and Young's moduli, in a hybrid", "method": {"name": "small strains in a hybrid, starting from the crystal as relaxed in r²SCANh", "program": "dft", "run_in": "r²SCANh", "as_run": ["The DFT code strained the relaxed crystal in r²SCANh. Its stresses are corrected for a coarse k-mesh by runs of r²SCAN."], "in_general": "The crystal is strained slightly along each independent direction, in the hybrid that relaxed it and its own magnetic order. Each cell's atoms are relaxed on a coarse k-mesh, and r²SCAN's change of stress on a fine one corrects for that, except in a magnetic or correlated insulator, or where a strain nearly closes r²SCAN's gap. The moduli are Hill's means at 0 K. The DFT code relaxes the crystal and each strained cell's atoms, and gives the stresses. Our own scripts combine them and fit the constants."}, "notes": ["The DFT code strained the relaxed crystal in r²SCANh. Its stresses are corrected for a coarse k-mesh by runs of r²SCAN."], "structure": {"cell": {"a": 5.935}, "sites": [["Ca", "4a", 0, 0, 0], ["Se", "4b", 0.5, 0.5, 0.5]], "relaxed_in": "r²SCANh", "starting_structure": "a measured one from the Crystallography Open Database"}, "values": {"bulk_modulus_in_GPa": 52, "shear_modulus_in_GPa": 37, "Young's_modulus_in_GPa": 89}, "notes_on_the_results": {"notes": ["Elastic constants in GPa (atoms relaxed under strains of about 1%): C₁₁ = 117, C₁₂ = 20.0, C₄₄ = 30.2.", "A polycrystal, by Hill's mean: bulk modulus 52.4 GPa, shear modulus 36.5 GPa, Young's modulus 88.9 GPa, Poisson's ratio 0.22.", "Held at the hybrid's lattice and not its own, and with its atoms relaxed, r²SCAN gives a bulk modulus of 52.0 GPa and a shear modulus of 36.2 GPa."]}, "run_times": {"this_calculation": ["r²SCAN relaxation in a fixed cell for the elastic constants, 3 runs (2 atoms, 7×7×7 k-mesh, 1 step): 1 to 2 s each on 4 vCPUs (AMD EPYC), summing to 5 s.", "r²SCANh relaxation in a fixed cell for the elastic constants, 2 runs (2 atoms, 5×5×5 k-mesh, 1 step): 16 to 17 s each on 16 vCPUs (AMD EPYC).", "r²SCAN single point for the elastic constants, 4 runs (2 atoms): from 1 s (5×5×5 k-mesh) to 1 s (7×7×7 k-mesh) on 4 vCPUs (AMD EPYC), summing to 4 s.", "Together these used 9.4 vCPU-minutes."]}}